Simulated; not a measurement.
{"formula": "Ni4ZnB", "space_group": "Immm", "property": "Bader charges", "method": {"name": "r²SCAN, with Bader's analysis of the density", "program": "our DFT code", "known_error": "In our tests on over 100 crystals, our DFT code's and VASP's mean charges of an element differed by 0.01 e in the median, and by about 0.3 e at most, in perchlorates, where our DFT code's match a calculation with all the electrons."}, "notes": ["Sites are numbered by element in the order of the structure's list, and are given only where an element's atoms differ by 0.05 e or more.", "A Bader charge is not an oxidation state: in a salt it's usually smaller, and in an alloy it also counts how the atoms share the space.", "Our own script averages the atoms' charges, and gives any maximum of the density on a bond between two like atoms of a non-metal or metalloid to those atoms.", "Electrons between the atoms, as in an electride, count as an atom's unless the density has a maximum there."], "values": {"mean_charges_e": {"Ni": -0.03, "Zn": 0.27, "B": -0.14}, "charges_of_unlike_sites_e": {"Ni1": -0.15, "Ni2": 0.0, "Ni3": 0.01}, "mean_basin_volumes_Å3": {"Ni": 10.9, "Zn": 11.2, "B": 6.2}}, "structure": {"cell": {"a": 4.272, "b": 5.155, "c": 11.093}, "sites": [["Ni", "4g", 0, 0.2807, 0], ["Ni", "4i", 0, 0, 0.1777], ["Ni", "8l", 0, 0.2411, 0.3814], ["Zn", "4j", 0.5, 0, 0.3038], ["B", "4e", 0.2985, 0, 0]], "relaxed_in": "r²SCAN", "starting_structure": "a calculated one from the Alexandria database"}, "ground_state": {"method": "r²SCAN", "program": "our DFT code", "energy_above_hull_meV_per_atom": 96, "magnetic_order": "none"}, "run_times": {"this_property": ["Our DFT code, r²SCAN single point with Bader charges (12 atoms, 768 k-points): 22 s on 16 vCPUs (AMD EPYC)."]}}